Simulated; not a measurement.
{"material": "amorphous Al₀.₉Ga₀.₁O₁.₅ on Si", "family": "amorphous insulators on silicon, germanium and other cubic channels", "design": {"channel": "Si", "host": "Al", "guest": "Ga", "share": 0.1, "nitrogen": 0}, "what": "one periodic stack of amorphous Al₀.₉Ga₀.₁O₁.₅ and Si(001), with two interfaces", "formula": "Al49Ga5O97Si88", "method": "A stack is periodic, with two abrupt interfaces on Si(001), and has no native oxide, interlayer, hydrogen or fixed charge. The insulator has just enough extra anions to take the electrons of the faces' cut bonds. The insulator was melted and quenched between the faces by the learned potential PET-MAD, with every mass set to 25 u, under restraints that keep the channel whole, its back bonds free of anions, the anions apart and the film unpolarised. Then r²SCAN relaxed it for up to about eight steps at one k-point, with the channel's inner planes held, and lined up the two sides by the potentials at their atoms. The insulator's edges are medians over 6 cells of the glass alone, which PET-MAD quenched and r²SCAN relaxed. They are from PBE0 with 1/ε∞ of exact exchange, in one snapshot of PET-MAD's zero-point and 300 K vibrations. The channel's edges are HSE06's at r²SCAN's lattice, with the valence edge raised as spin–orbit coupling raises r²SCAN's. The code is our DFT code, but for the channel's lattice and spin–orbit shift and the glass's ε∞, which are VASP's.", "check_against_measurements": {"summary": "This method failed its check, against internal photoemission from one group on 12 channels and photoemission from seven groups on silicon. Between channels, a change in the insulator's conduction edge over the channel's valence edge was 0.68 eV off (root mean square), where 0.5 was allowed and predicting no change gives 0.70. A change of insulator was 0.69 eV off for electrons, against 0.64, and 0.87 for holes, against 0.92. Without silica, both were about twice as far off as predicting no change. Against internal photoemission, the conduction edges of insulators other than silica lay 0.5 eV too low on silicon, on average, and 0.5 eV too high on germanium. Barriers for holes were 0.7 eV too high on average, and Al₂O₃'s and HfO₂'s on silicon 0.9 to 2.3 eV too high. Nine of the alloy channels weren't compared, SiGe among them. The channel's gap, which the barrier for electrons subtracts, is unchecked, as are the density, the permittivity and the bonds.", "properties": {}}, "caveats": ["The potential feels no long-range field, and it sets where the ions near the interface end up, and so the interface's dipole. Melting eight pairs again in r²SCAN moved their mean barriers by up to 0.7 eV, and the standard errors leave that out.", "A stack has a gap if r²SCAN gives it over 0.3 eV at its one k-point. The others are averaged in, and the mean is unsound if they are the majority.", "By our own rule, a cell is partly crystallised if its cations' strongest Bragg peak is over half a perfect crystal's. Glassy ones have 0.15 to 0.4 of it, and some lie between.", "The hybrid's gaps of these glasses can miss those of real films by about 2 eV either way. Silica's is 9.9 eV against a measured 8.9 (Afanas'ev and Stesmans, 2000)."], "why_null": "On silicon, melts by this potential put the conduction edges of Al₂O₃, AlN and ZrO₂ 0.9 to 1.7 eV below those from internal photoemission, so such melts' barriers are left null where the cations are mostly Al or mostly Zr.", "against_photoemission": "This very pair wasn't compared. In the check's Al₂O₃ on Si, the insulator's conduction edge over the channel's valence edge is 1.37 eV below the median of 4 series of measurements (whose values span 0.6 eV), and the barrier for holes is 1.87 eV above the median of 6 series of measurements (whose values span 1.0 eV). This design may miss by another amount.", "this_stack": {"electron_barrier_ev": null, "hole_barrier_ev": null, "r2scan_gap_at_one_k_point_ev": 0.085}, "mean_of_all_stacks": {"electron_barrier_ev": null, "hole_barrier_ev": null, "percent_with_a_gap": 80.0}, "partly_crystallised": false, "strongest_bragg_peak_of_the_cations": 0.191, "mean_atom_of_the_channel_faces": {"bonds_to_insulator_anions": 2.0, "bonds_to_insulator_cations": 0.0, "bonds_along_the_face": 0.0, "share_with_under_four_bonds": 0.0}, "largest_force_left_ev_angstrom": 0.087, "quench_ps": 14.1, "structure_from_learned_potential": {"lattice_angstrom": [[10.88, 0.0, 0.0], [0.0, 10.88, 0.0], [0.0, 0.0, 31.041]], "sites_fractional": [["Si", 0.0092, 0.9921, 0.4394], ["Si", 0.2245, 0.1943, 0.4471], ["Si", 0.0241, 0.5032, 0.4472], ["Si", 0.233, 0.7122, 0.4422], ["Si", 0.5379, 0.0177, 0.4382], ["Si", 0.7327, 0.2367, 0.4337], ["Si", 0.5243, 0.5063, 0.4336], ["Si", 0.7259, 0.7168, 0.442], ["Si", 0.129, 0.3596, 0.4019], ["Si", 0.3753, 0.1135, 0.3983], ["Si", 0.1275, 0.8596, 0.3965], ["Si", 0.3748, 0.617, 0.3947], ["Si", 0.6288, 0.3722, 0.3884], ["Si", 0.8786, 0.1176, 0.3956], ["Si", 0.6327, 0.8675, 0.3953], ["Si", 0.8801, 0.6135, 0.4003], ["Si", 0.0011, 0.2486, 0.3528], ["Si", 0.2488, 0.9932, 0.3524], ["Si", 0.9959, 0.7443, 0.3526], ["Si", 0.2471, 0.4903, 0.3529], ["Si", 0.4923, 0.2455, 0.351], ["Si", 0.7526, 0.9969, 0.3508], ["Si", 0.4978, 0.7489, 0.3516], ["Si", 0.7555, 0.5025, 0.3501], ["Si", 0.125, 0.125, 0.3067], ["Si", 0.375, 0.375, 0.3067], ["Si", 0.125, 0.625, 0.3067], ["Si", 0.375, 0.875, 0.3067], ["Si", 0.625, 0.125, 0.3067], ["Si", 0.875, 0.375, 0.3067], ["Si", 0.625, 0.625, 0.3067], ["Si", 0.875, 0.875, 0.3067], ["Si", 0.0, 0.0, 0.2629], ["Si", 0.25, 0.25, 0.2629], ["Si", 0.0, 0.5, 0.2629], ["Si", 0.25, 0.75, 0.2629], ["Si", 0.5, 0.0, 0.2629], ["Si", 0.75, 0.25, 0.2629], ["Si", 0.5, 0.5, 0.2629], ["Si", 0.75, 0.75, 0.2629], ["Si", 0.125, 0.375, 0.2191], ["Si", 0.375, 0.125, 0.2191], ["Si", 0.125, 0.875, 0.2191], ["Si", 0.375, 0.625, 0.2191], ["Si", 0.625, 0.375, 0.2191], ["Si", 0.875, 0.125, 0.2191], ["Si", 0.625, 0.875, 0.2191], ["Si", 0.875, 0.625, 0.2191], ["Si", 0.0, 0.25, 0.1752], ["Si", 0.25, 0.0, 0.1752], ["Si", 0.0, 0.75, 0.1752], ["Si", 0.25, 0.5, 0.1752], ["Si", 0.5, 0.25, 0.1752], ["Si", 0.75, 0.0, 0.1752], ["Si", 0.5, 0.75, 0.1752], ["Si", 0.75, 0.5, 0.1752], ["Si", 0.125, 0.125, 0.1314], ["Si", 0.375, 0.375, 0.1314], ["Si", 0.125, 0.625, 0.1314], ["Si", 0.375, 0.875, 0.1314], ["Si", 0.625, 0.125, 0.1314], ["Si", 0.875, 0.375, 0.1314], ["Si", 0.625, 0.625, 0.1314], ["Si", 0.875, 0.875, 0.1314], ["Si", 0.0007, 0.0035, 0.087], ["Si", 0.2473, 0.2538, 0.087], ["Si", 0.9969, 0.5074, 0.0871], ["Si", 0.253, 0.752, 0.0883], ["Si", 0.5013, 0.9999, 0.0875], ["Si", 0.7534, 0.249, 0.0886], ["Si", 0.4994, 0.5049, 0.0878], ["Si", 0.7467, 0.7535, 0.0857], ["Si", 0.1407, 0.4001, 0.0444], ["Si", 0.3696, 0.1213, 0.0455], ["Si", 0.1329, 0.8823, 0.0454], ["Si", 0.393, 0.6442, 0.0436], ["Si", 0.6281, 0.3785, 0.0477], ["Si", 0.8869, 0.1369, 0.0426], ["Si", 0.6355, 0.8906, 0.0407], ["Si", 0.8666, 0.6273, 0.041], ["Si", 0.0019, 0.2896, 0.0038], ["Si", 0.277, 0.9771, 0.9968], ["Si", 0.013, 0.7492, 0.0047], ["Si", 0.2418, 0.5612, 0.9991], ["Si", 0.5078, 0.2428, 0.008], ["Si", 0.7333, 0.0505, 0.9969], ["Si", 0.502, 0.7821, 0.9949], ["Si", 0.7672, 0.4677, 0.9981], ["O", 0.723, 0.5599, 0.8728], ["O", 0.2728, 0.7589, 0.5764], ["O", 0.094, 0.256, 0.9657], ["O", 0.484, 0.1929, 0.6354], ["O", 0.1761, 0.0473, 0.8439], ["O", 0.5095, 0.4059, 0.8879], ["O", 0.435, 0.4534, 0.6629], ["O", 0.4446, 0.2987, 0.966], ["O", 0.7694, 0.0479, 0.9469], ["O", 0.9454, 0.9194, 0.4791], ["Al", 0.8097, 0.5842, 0.8239], ["Al", 0.4155, 0.522, 0.8636], ["O", 0.99, 0.8953, 0.8644], ["O", 0.8004, 0.0519, 0.8621], ["Al", 0.4506, 0.8113, 0.8619], ["Ga", 0.9486, 0.138, 0.7571], ["O", 0.5153, 0.7771, 0.5436], ["O", 0.1983, 0.0469, 0.6597], ["Al", 0.3632, 0.7038, 0.5333], ["Al", 0.1594, 0.18, 0.6256], ["Al", 0.2737, 0.5344, 0.7768], ["O", 0.4156, 0.5125, 0.8062], ["O", 0.5049, 0.5618, 0.7253], ["O", 0.9164, 0.957, 0.6444], ["O", 0.6246, 0.3673, 0.7798], ["O", 0.2974, 0.5864, 0.9512], ["O", 0.9697, 0.0014, 0.7921], ["O", 0.3185, 0.9402, 0.7359], ["Al", 0.3386, 0.0428, 0.69], ["O", 0.0214, 0.1571, 0.896], ["O", 0.2736, 0.1837, 0.5838], ["Al", 0.9958, 0.4155, 0.6512], ["Al", 0.654, 0.6895, 0.5383], ["O", 0.8849, 0.2997, 0.6657], ["Ga", 0.9258, 0.6344, 0.5869], ["Al", 0.7533, 0.8986, 0.859], ["O", 0.3835, 0.8741, 0.9832], ["O", 0.6168, 0.1445, 0.9976], ["O", 0.0907, 0.8179, 0.7087], ["Al", 0.8867, 0.3264, 0.5154], ["O", 0.5998, 0.8583, 0.872], ["O", 0.2111, 0.6184, 0.6633], ["O", 0.6292, 0.1339, 0.4451], ["O", 0.4927, 0.6593, 0.8763], ["O", 0.7577, 0.7527, 0.495], ["O", 0.8508, 0.9512, 0.5638], ["Al", 0.8142, 0.8584, 0.6156], ["Al", 0.4514, 0.2963, 0.6763], ["O", 0.742, 0.4748, 0.7073], ["O", 0.0775, 0.6755, 0.8992], ["Al", 0.6619, 0.402, 0.5757], ["O", 0.1413, 0.82, 0.7988], ["O", 0.2783, 0.4444, 0.7297], ["Ga", 0.2667, 0.2011, 0.8327], ["O", 0.5948, 0.2759, 0.7032], ["Al", 0.5616, 0.8099, 0.6752], ["O", 0.9668, 0.1903, 0.5231], ["O", 0.2947, 0.8152, 0.8835], ["O", 0.5632, 0.1605, 0.8982], ["O", 0.4719, 0.4269, 0.4729], ["Al", 0.4849, 0.9425, 0.5371], ["Al", 0.1618, 0.1625, 0.9268], ["O", 0.9768, 0.5463, 0.6879], ["O", 0.1046, 0.996, 0.5548], ["O", 0.9519, 0.667, 0.8281], ["Al", 0.676, 0.4261, 0.9014], ["O", 0.5769, 0.7331, 0.9537], ["O", 0.6144, 0.5344, 0.5455], ["O", 0.0076, 0.4282, 0.8657], ["O", 0.6578, 0.4169, 0.6329], ["O", 0.0651, 0.278, 0.7521], ["O", 0.9054, 0.7185, 0.643], ["O", 0.6955, 0.4866, 0.9533], ["O", 0.7289, 0.1389, 0.6465], ["Al", 0.351, 0.5743, 0.6963], ["O", 0.4781, 0.976, 0.6714], ["Al", 0.7737, 0.3885, 0.7545], ["Al", 0.1336, 0.8438, 0.5722], ["Al", 0.0606, 0.9477, 0.6722], ["O", 0.9733, 0.4505, 0.4919], ["O", 0.6165, 0.6162, 0.4538], ["Al", 0.6217, 0.2108, 0.7556], ["O", 0.5275, 0.9596, 0.4848], ["O", 0.216, 0.0328, 0.9542], ["O", 0.9585, 0.224, 0.8233], ["Al", 0.212, 0.8122, 0.7469], ["Al", 0.2308, 0.0914, 0.5351], ["O", 0.4159, 0.7287, 0.6633], ["Al", 0.8962, 0.1258, 0.6547], ["O", 0.6738, 0.6216, 0.791], ["Al", 0.5898, 0.0473, 0.6336], ["O", 0.0061, 0.7553, 0.5518], ["O", 0.5163, 0.3232, 0.5593], ["O", 0.292, 0.2252, 0.897], ["O", 0.2991, 0.7574, 0.4856], ["Al", 0.4425, 0.1914, 0.5812], ["O", 0.0048, 0.1514, 0.6108], ["O", 0.9972, 0.4968, 0.6028], ["O", 0.8676, 0.4544, 0.7929], ["O", 0.8847, 0.3757, 0.9883], ["O", 0.1205, 0.085, 0.4547], ["Ga", 0.0229, 0.3744, 0.8008], ["Al", 0.6458, 0.7064, 0.9019], ["Al", 0.5919, 0.5189, 0.6765], ["O", 0.1154, 0.6416, 0.996], ["O", 0.6605, 0.6667, 0.6692], ["Al", 0.2803, 0.7345, 0.632], ["Al", 0.8831, 0.839, 0.5223], ["Al", 0.7181, 0.1354, 0.9019], ["O", 0.7752, 0.3079, 0.4753], ["O", 0.3319, 0.9729, 0.5401], ["Al", 0.4481, 0.261, 0.9113], ["O", 0.1259, 0.6124, 0.4558], ["O", 0.132, 0.5067, 0.8007], ["Al", 0.5537, 0.5159, 0.7757], ["Al", 0.7118, 0.7653, 0.7633], ["O", 0.7909, 0.2227, 0.7509], ["O", 0.9869, 0.0823, 0.7023], ["O", 0.7909, 0.8371, 0.8075], ["O", 0.2572, 0.5627, 0.8676], ["O", 0.3623, 0.5512, 0.5436], ["Al", 0.9612, 0.078, 0.5605], ["Al", 0.0822, 0.5701, 0.8529], ["Ga", 0.1941, 0.306, 0.7148], ["O", 0.7974, 0.7795, 0.8976], ["O", 0.8343, 0.728, 0.7314], ["O", 0.5776, 0.8346, 0.7386], ["O", 0.1302, 0.8244, 0.6315], ["Al", 0.9937, 0.0608, 0.8477], ["O", 0.2891, 0.6713, 0.7459], ["O", 0.5389, 0.0832, 0.7684], ["O", 0.7802, 0.2955, 0.8951], ["Al", 0.234, 0.9002, 0.8371], ["O", 0.5371, 0.0516, 0.5767], ["Al", 0.9674, 0.8332, 0.8091], ["Al", 0.8202, 0.6261, 0.6889], ["Al", 0.4689, 0.9404, 0.7643], ["O", 0.2698, 0.2054, 0.4968], ["Al", 0.9371, 0.2877, 0.8774], ["Al", 0.4723, 0.4537, 0.5272], ["Al", 0.06, 0.686, 0.6712], ["Al", 0.7226, 0.2975, 0.6643], ["O", 0.8042, 0.3585, 0.562], ["O", 0.3951, 0.8865, 0.8145], ["O", 0.9714, 0.8172, 0.9614], ["O", 0.1348, 0.3171, 0.6582], ["O", 0.665, 0.894, 0.6372], ["O", 0.3358, 0.2066, 0.704], ["Al", 0.9584, 0.788, 0.9067], ["O", 0.777, 0.7241, 0.5752], ["Al", 0.2382, 0.6741, 0.9088]]}, "structure_after_r2scan": {"lattice_angstrom": [[10.88, 0.0, 0.0], [0.0, 10.88, 0.0], [0.0, 0.0, 31.041]], "sites_fractional": [["Si", 0.0072, 0.9917, 0.4383], ["Si", 0.2136, 0.2056, 0.4445], ["Si", 0.0192, 0.5046, 0.4475], ["Si", 0.2277, 0.7148, 0.4418], ["Si", 0.5325, 0.0191, 0.4369], ["Si", 0.738, 0.2251, 0.433], ["Si", 0.5181, 0.5046, 0.4336], ["Si", 0.7174, 0.7174, 0.4412], ["Si", 0.1207, 0.3631, 0.3998], ["Si", 0.3713, 0.1194, 0.3984], ["Si", 0.1267, 0.8603, 0.3954], ["Si", 0.3707, 0.6173, 0.3943], ["Si", 0.63, 0.3694, 0.3904], ["Si", 0.8776, 0.1102, 0.3921], ["Si", 0.627, 0.8678, 0.3943], ["Si", 0.8755, 0.615, 0.4007], ["Si", 0.9979, 0.2474, 0.3518], ["Si", 0.249, 0.9951, 0.3525], ["Si", 0.9941, 0.7433, 0.3527], ["Si", 0.2441, 0.4906, 0.3526], ["Si", 0.4929, 0.2463, 0.3516], ["Si", 0.7483, 0.9929, 0.3497], ["Si", 0.495, 0.747, 0.3514], ["Si", 0.7534, 0.5008, 0.351], ["Si", 0.125, 0.125, 0.3067], ["Si", 0.375, 0.375, 0.3067], ["Si", 0.125, 0.625, 0.3067], ["Si", 0.375, 0.875, 0.3067], ["Si", 0.625, 0.125, 0.3067], ["Si", 0.875, 0.375, 0.3067], ["Si", 0.625, 0.625, 0.3067], ["Si", 0.875, 0.875, 0.3067], ["Si", 0.0, 0.0, 0.2629], ["Si", 0.25, 0.25, 0.2629], ["Si", 0.0, 0.5, 0.2629], ["Si", 0.25, 0.75, 0.2629], ["Si", 0.5, 0.0, 0.2629], ["Si", 0.75, 0.25, 0.2629], ["Si", 0.5, 0.5, 0.2629], ["Si", 0.75, 0.75, 0.2629], ["Si", 0.125, 0.375, 0.2191], ["Si", 0.375, 0.125, 0.2191], ["Si", 0.125, 0.875, 0.2191], ["Si", 0.375, 0.625, 0.2191], ["Si", 0.625, 0.375, 0.2191], ["Si", 0.875, 0.125, 0.2191], ["Si", 0.625, 0.875, 0.2191], ["Si", 0.875, 0.625, 0.2191], ["Si", 0.0, 0.25, 0.1752], ["Si", 0.25, 0.0, 0.1752], ["Si", 0.0, 0.75, 0.1752], ["Si", 0.25, 0.5, 0.1752], ["Si", 0.5, 0.25, 0.1752], ["Si", 0.75, 0.0, 0.1752], ["Si", 0.5, 0.75, 0.1752], ["Si", 0.75, 0.5, 0.1752], ["Si", 0.125, 0.125, 0.1314], ["Si", 0.375, 0.375, 0.1314], ["Si", 0.125, 0.625, 0.1314], ["Si", 0.375, 0.875, 0.1314], ["Si", 0.625, 0.125, 0.1314], ["Si", 0.875, 0.375, 0.1314], ["Si", 0.625, 0.625, 0.1314], ["Si", 0.875, 0.875, 0.1314], ["Si", 0.9982, 0.0054, 0.0866], ["Si", 0.2448, 0.2554, 0.0868], ["Si", 0.9945, 0.5084, 0.0869], ["Si", 0.2506, 0.7533, 0.0879], ["Si", 0.499, 0.001, 0.0873], ["Si", 0.7505, 0.2509, 0.088], ["Si", 0.4968, 0.5068, 0.0875], ["Si", 0.7441, 0.755, 0.0853], ["Si", 0.135, 0.3987, 0.0434], ["Si", 0.365, 0.1206, 0.0452], ["Si", 0.1273, 0.8812, 0.0447], ["Si", 0.3863, 0.6425, 0.0422], ["Si", 0.6217, 0.3785, 0.0467], ["Si", 0.8822, 0.137, 0.0413], ["Si", 0.6299, 0.89, 0.0395], ["Si", 0.8613, 0.6263, 0.0403], ["Si", 0.9941, 0.2917, 0.0025], ["Si", 0.2705, 0.9766, 0.997], ["Si", 0.0074, 0.7474, 0.004], ["Si", 0.2342, 0.5582, 0.9982], ["Si", 0.502, 0.2412, 0.0072], ["Si", 0.727, 0.0497, 0.9966], ["Si", 0.4931, 0.782, 0.9944], ["Si", 0.7596, 0.4673, 0.9972], ["O", 0.7062, 0.5508, 0.8706], ["O", 0.2663, 0.7732, 0.5752], ["O", 0.0795, 0.2603, 0.9621], ["O", 0.4578, 0.1779, 0.63], ["O", 0.1605, 0.0388, 0.8421], ["O", 0.4956, 0.3977, 0.8866], ["O", 0.4156, 0.4458, 0.6595], ["O", 0.4347, 0.2936, 0.9651], ["O", 0.7603, 0.0403, 0.9462], ["O", 0.9404, 0.9209, 0.4779], ["Al", 0.7918, 0.5753, 0.822], ["Al", 0.3996, 0.5133, 0.8625], ["O", 0.9736, 0.8859, 0.8633], ["O", 0.7846, 0.0432, 0.8614], ["Al", 0.4346, 0.8026, 0.8611], ["Ga", 0.9282, 0.1315, 0.7578], ["O", 0.5008, 0.7789, 0.5409], ["O", 0.1776, 0.0384, 0.659], ["Al", 0.3516, 0.7042, 0.5327], ["Al", 0.1392, 0.1784, 0.6276], ["Al", 0.2561, 0.5275, 0.7755], ["O", 0.3984, 0.5057, 0.8046], ["O", 0.4864, 0.5522, 0.7225], ["O", 0.8976, 0.9487, 0.6443], ["O", 0.6036, 0.3601, 0.776], ["O", 0.2872, 0.5751, 0.9492], ["O", 0.9526, 0.9925, 0.7913], ["O", 0.3006, 0.9315, 0.7339], ["Al", 0.3208, 0.0351, 0.6881], ["O", 0.0091, 0.149, 0.8945], ["O", 0.2409, 0.2023, 0.5848], ["Al", 0.9739, 0.409, 0.6505], ["Al", 0.6381, 0.6856, 0.5374], ["O", 0.8649, 0.2917, 0.6641], ["Ga", 0.9088, 0.6306, 0.5858], ["Al", 0.7375, 0.8899, 0.8585], ["O", 0.3769, 0.8757, 0.9816], ["O", 0.6137, 0.1478, 0.9948], ["O", 0.0731, 0.8105, 0.7077], ["Al", 0.9007, 0.3193, 0.5167], ["O", 0.5842, 0.8492, 0.8703], ["O", 0.1934, 0.6118, 0.6605], ["O", 0.6296, 0.1295, 0.4468], ["O", 0.4775, 0.6505, 0.8745], ["O", 0.7471, 0.7534, 0.4938], ["O", 0.8451, 0.9494, 0.562], ["Al", 0.7969, 0.8509, 0.6155], ["Al", 0.4295, 0.2864, 0.67], ["O", 0.7229, 0.4639, 0.7041], ["O", 0.0605, 0.6672, 0.8972], ["Al", 0.6475, 0.3855, 0.5718], ["O", 0.1247, 0.8118, 0.7976], ["O", 0.2598, 0.4386, 0.7281], ["Ga", 0.2474, 0.1948, 0.8327], ["O", 0.5706, 0.2674, 0.699], ["Al", 0.5443, 0.8013, 0.6739], ["O", 0.0054, 0.1933, 0.529], ["O", 0.2782, 0.8043, 0.882], ["O", 0.5481, 0.1512, 0.8974], ["O", 0.4615, 0.4271, 0.4723], ["Al", 0.4724, 0.951, 0.5343], ["Al", 0.1484, 0.1587, 0.9266], ["O", 0.9573, 0.541, 0.686], ["O", 0.1032, 0.9909, 0.5538], ["O", 0.9343, 0.6577, 0.8254], ["Al", 0.6621, 0.419, 0.901], ["O", 0.5624, 0.7294, 0.9524], ["O", 0.6011, 0.5271, 0.5442], ["O", 0.9899, 0.4192, 0.8632], ["O", 0.64, 0.4051, 0.6291], ["O", 0.045, 0.2712, 0.7511], ["O", 0.8878, 0.7121, 0.641], ["O", 0.687, 0.4847, 0.9519], ["O", 0.7094, 0.1302, 0.6463], ["Al", 0.3328, 0.5659, 0.6943], ["O", 0.4593, 0.9667, 0.6693], ["Al", 0.7543, 0.3801, 0.7522], ["Al", 0.1163, 0.8394, 0.572], ["Al", 0.0401, 0.9423, 0.6729], ["O", 0.9729, 0.452, 0.493], ["O", 0.6093, 0.6158, 0.4528], ["Al", 0.5982, 0.2046, 0.752], ["O", 0.5104, 0.9496, 0.481], ["O", 0.2059, 0.0326, 0.9547], ["O", 0.9386, 0.2145, 0.822], ["Al", 0.195, 0.8047, 0.7458], ["Al", 0.1913, 0.1333, 0.5337], ["O", 0.3989, 0.7205, 0.6615], ["Al", 0.8749, 0.1173, 0.6553], ["O", 0.657, 0.6127, 0.7883], ["Al", 0.5725, 0.0383, 0.6321], ["O", 0.9928, 0.749, 0.5498], ["O", 0.4982, 0.3114, 0.5559], ["O", 0.2778, 0.2183, 0.8957], ["O", 0.2868, 0.7655, 0.486], ["Al", 0.4168, 0.1694, 0.5742], ["O", 0.9863, 0.1416, 0.6125], ["O", 0.9679, 0.4858, 0.6005], ["O", 0.8487, 0.446, 0.7904], ["O", 0.8775, 0.3774, 0.9862], ["O", 0.115, 0.09, 0.4527], ["Ga", 0.004, 0.3674, 0.7999], ["Al", 0.6302, 0.698, 0.9013], ["Al", 0.5721, 0.5084, 0.6735], ["O", 0.1103, 0.6423, 0.9924], ["O", 0.6416, 0.6559, 0.666], ["Al", 0.264, 0.7311, 0.6307], ["Al", 0.8734, 0.8383, 0.5206], ["Al", 0.7031, 0.1265, 0.9019], ["O", 0.8122, 0.277, 0.4722], ["O", 0.3439, 0.0537, 0.5374], ["Al", 0.4343, 0.2533, 0.9108], ["O", 0.1217, 0.6138, 0.4544], ["O", 0.1134, 0.5005, 0.7987], ["Al", 0.5347, 0.5093, 0.7733], ["Al", 0.6943, 0.7586, 0.7621], ["O", 0.7691, 0.2144, 0.7479], ["O", 0.9657, 0.0741, 0.7027], ["O", 0.7737, 0.829, 0.8063], ["O", 0.2402, 0.5532, 0.866], ["O", 0.3467, 0.5518, 0.5421], ["Al", 0.9585, 0.0705, 0.562], ["Al", 0.0649, 0.5625, 0.8512], ["Ga", 0.1755, 0.3002, 0.7147], ["O", 0.7827, 0.7697, 0.8964], ["O", 0.8129, 0.7226, 0.7284], ["O", 0.5596, 0.8262, 0.737], ["O", 0.1112, 0.8137, 0.6299], ["Al", 0.9775, 0.0513, 0.847], ["O", 0.271, 0.6634, 0.7439], ["O", 0.5166, 0.0759, 0.7644], ["O", 0.765, 0.287, 0.8944], ["Al", 0.2175, 0.8911, 0.8364], ["O", 0.5416, 0.0382, 0.5752], ["Al", 0.9504, 0.8245, 0.8084], ["Al", 0.7994, 0.6185, 0.6869], ["Al", 0.4499, 0.9315, 0.7628], ["O", 0.2438, 0.24, 0.4935], ["Al", 0.9216, 0.2784, 0.8769], ["Al", 0.4534, 0.4472, 0.5273], ["Al", 0.0424, 0.68, 0.67], ["Al", 0.7029, 0.2901, 0.6629], ["O", 0.7885, 0.335, 0.5564], ["O", 0.3786, 0.877, 0.8131], ["O", 0.9615, 0.8133, 0.9605], ["O", 0.1115, 0.3145, 0.659], ["O", 0.6491, 0.8848, 0.6373], ["O", 0.3141, 0.2004, 0.6999], ["Al", 0.9429, 0.7808, 0.9066], ["O", 0.7617, 0.7225, 0.5733], ["Al", 0.2212, 0.6629, 0.9081]]}, "definitions": "The barrier for holes is the channel's valence edge less the insulator's, and that for electrons is the insulator's conduction edge less the channel's. By our own rule, the glass's valence edge passes over one filled level for every 20 anions, which in oxides usually puts it 0.2 to 0.7 eV under the highest, and with nitrogen can put it further. Its conduction edge passes over up to as many empty levels that are spread over fewer than ten atoms.", "run_times": ["r²SCAN and HSE06 on the channel's crystal in our DFT code (8 atoms): 26 s on 16 vCPUs (Intel Xeon).", "melt, quench and vibrations of the glass with PET-MAD, 6 runs (125 atoms): 2,882 to 3,469 s each on 4 vCPUs (AMD EPYC).", "r²SCAN relaxation of the glass in our DFT code, 6 runs (125 atoms): 82 to 259 s each on 16 vCPUs (AMD EPYC).", "levels of the glass in our DFT code, once with HSE06 and twice with dielectric-dependent PBE0, 6 runs (125 atoms): 186 to 327 s each on 16 vCPUs (AMD EPYC).", "melt and quench of the insulator on the channel with PET-MAD, 10 runs (239 atoms): 1,036 to 1,414 s each on 16 vCPUs (AMD EPYC).", "r²SCAN relaxation of the stack in our DFT code, 10 runs (239 atoms): 105 to 224 s each on 16 vCPUs (Intel Xeon)."]}